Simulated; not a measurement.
{"material": "amorphous Hf₈₄Zr₁₆ oxide", "nominal_atomic_percent": {"Hf": 28.0, "O": 66.67, "Zr": 5.33}, "how_its_cells_were_made": "The learned potential PET-MAD-S 1.6 cooled 6 melts of about 100 atoms (starting temperature 4200 to 4400 K) at 93 to 97 K/ps, with its pressure corrected to DFT's, to 45% of their starting temperature, and then to 300 K in a few ps. VASP, in r²SCAN+rVV10 without spin, then relaxed each glass's atoms and volume at 0 K. Springs kept the hot anions from pairing. So fast a quench leaves more disorder than a real glass has, and the composition may really crystallise or unmix.", "cell": "Number 4 of 6. One cell's values scatter about the glass's.", "atoms_in_the_cell": {"Hf": 28, "O": 66, "Zr": 5}, "structure": {"method": "A learned potential's quench, last relaxed in r²SCAN+rVV10 by our DFT code.", "cubic_cell_side_angstrom": 10.623, "positions_angstrom": {"Hf": [[3.98, 3.32, 0.42], [5.05, 0.94, 2.21], [6.76, 1.98, 7.73], [5.62, 8.69, 3.64], [7.73, 7.54, 6.04], [3.24, 5.65, 8.78], [5.42, 10.53, 9.81], [2.35, 2.87, 3.14], [2.13, 8.74, 8.77], [5.54, 4.45, 5.84], [10.44, 2.33, 8.35], [9.13, 4.61, 5.5], [4.89, 7.09, 0.43], [10.33, 5.65, 8.32], [0.26, 7.67, 0.81], [2.25, 3.98, 6.15], [10.46, 1.54, 4.68], [3.66, 7.69, 5.8], [0.58, 8.7, 5.7], [8.85, 10.1, 7.61], [7.91, 7.8, 10.02], [4.44, 5.16, 3.07], [2.43, 9.48, 2.25], [8.97, 9.09, 3.19], [3.06, 1.59, 8.53], [3.09, 0.31, 5.12], [0.0, 3.73, 1.09], [6.91, 4.71, 9.53]], "O": [[6.22, 2.57, 5.74], [9.58, 3.92, 7.34], [1.05, 10.29, 4.51], [10.36, 7.87, 3.95], [5.1, 0.38, 4.24], [3.27, 7.41, 7.72], [1.62, 2.66, 7.49], [6.05, 8.58, 10.19], [6.03, 3.52, 0.29], [1.26, 1.17, 9.52], [3.15, 7.35, 10.12], [8.82, 7.63, 1.5], [8.5, 6.0, 9.24], [0.31, 2.8, 3.01], [5.21, 5.88, 9.32], [8.52, 4.18, 1.32], [7.01, 9.96, 3.05], [6.39, 4.74, 3.47], [2.0, 3.18, 1.11], [1.79, 7.08, 5.24], [1.86, 2.09, 4.99], [0.24, 5.72, 1.52], [4.56, 6.2, 4.82], [3.66, 1.29, 6.68], [10.19, 1.11, 6.66], [9.44, 0.73, 9.07], [5.75, 8.37, 5.69], [2.38, 4.96, 3.18], [6.87, 6.26, 0.52], [1.55, 5.3, 7.63], [3.53, 10.16, 8.95], [6.52, 0.62, 0.7], [0.59, 4.57, 5.16], [3.53, 8.94, 4.08], [7.02, 0.06, 8.67], [3.23, 3.62, 9.24], [4.33, 2.97, 2.43], [0.31, 9.1, 7.71], [3.93, 4.9, 6.99], [10.54, 9.66, 1.89], [4.4, 9.49, 1.7], [0.01, 3.99, 9.7], [9.5, 9.01, 10.13], [2.88, 0.79, 2.9], [7.86, 8.27, 7.95], [9.32, 5.47, 3.66], [3.84, 3.71, 4.75], [7.53, 7.6, 3.88], [9.06, 9.09, 5.69], [6.32, 4.05, 7.74], [7.89, 2.8, 9.32], [4.05, 5.29, 1.04], [7.64, 0.59, 6.4], [9.68, 1.8, 0.84], [0.64, 7.03, 9.54], [1.61, 9.35, 0.17], [6.78, 2.06, 2.69], [5.12, 1.71, 8.76], [2.53, 9.41, 6.43], [4.05, 1.27, 0.36], [7.3, 5.57, 5.86], [1.75, 7.63, 2.28], [5.28, 7.06, 2.45], [8.78, 2.74, 4.86], [9.09, 0.41, 3.81], [9.62, 6.5, 6.55]], "Zr": [[7.22, 1.22, 4.49], [7.72, 5.82, 2.44], [7.68, 2.32, 0.84], [10.54, 0.11, 0.04], [0.75, 6.1, 3.61]]}}, "density": {"method": "The volume that VASP's r²SCAN+rVV10 gave after the learned potential's quench.", "known_error": "It was 4% from the measured density (root mean square) in 45 oxide glasses and dense films.", "g_per_cm3": 9.02}, "thermal_conductivity": {"method": "Calculated by the harmonic theory of Allen and Feldman, in r²SCAN+rVV10 without spin, by our plane-wave PAW DFT code. That relaxed the cell's atoms again at its volume, to 0.003 eV/Å, and found its force constants by perturbation theory, at 500 eV and Γ. They were interpolated to 4×4×4 wavevectors, with the long-ranged forces of the Born charges. A mode's diffusivity sums its couplings to the others by the heat flux, and we gave that sum's delta function a Gaussian's standard deviation of 1.2 meV, which is four spacings of the lower half of the modes. The modes have Bose–Einstein statistics, and the structure is frozen at every temperature. Anharmonicity, the long free paths of sound waves, any electrons' heat and a film's interfaces are left out.", "known_error": "It usually reads low, and it failed its check on films. For about 55 bulk oxide glasses at room temperature, it gave a median 0.8 of the measured value, and 0.65 to 1.1 for eight in ten. About a quarter of those were measured as diffusivities, which we multiplied by our own heat capacities. For 19 oxide and nitride films the median was 0.8 too, but that range was 0.5 to 1.6, and it predicted the changes between one laboratory's films no better than assuming none. In–Zn and In–Ga–Zn oxides read 0.45 to 0.75, and no oxide of Hf or Zr could be checked. Other temperatures are nearly unchecked, and the cold values can be much lower still, as Si₃N₄'s was at 100 K.", "at_300_k_w_per_m_k": 0.905, "along_x_y_and_z_at_300_k_w_per_m_k": [0.9, 0.88, 0.933], "by_temperature_w_per_m_k": {"100 K": 0.433, "150 K": 0.608, "200 K": 0.74, "250 K": 0.836, "300 K": 0.905, "400 K": 0.99, "500 K": 1.04, "600 K": 1.07}}, "dielectric_response": {"method": "Perturbation theory in r²SCAN+rVV10 by our DFT code, on a shifted 2×2×2 mesh, with the ions' part from the harmonic modes at Γ. One soft mode can dominate that part in a cell.", "known_error": "These weren't themselves checked against measurements. In 356 oxide cells both constants were a median 2% above those of a method in VASP, whose static constant erred by about 25% against measured oxides. That one was 1.6 to 1.8 times too high for five of nine films with much La or Zr, and only 0.4 to 0.6 of the four highest measured constants, those of Nb₂O₅, SrTa₂O₆, LaLuO₃ and a bismuth borate.", "electronic_dielectric_constant": 4.55, "static_dielectric_constant": 22.1, "mean_born_charges_e": {"Hf": 5.06, "O": -2.56, "Zr": 5.41}}, "run_times": ["r²SCAN+rVV10 relaxation, perturbation theory with a field and Allen–Feldman sums in our DFT code (99 atoms): 713 s on 16 vCPUs (AMD EPYC)."]}